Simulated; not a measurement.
{"formula": "MnTiTaO6", "space_group": "P4_2nm", "property": "phonon spectrum", "method": {"name": "harmonic phonons by finite displacements in r²SCAN+U", "program": "Our DFT code for the forces and phonopy 4.13 for the interpolation, with our own scripts for the force constants and sums", "known_error": "In our tests of r²SCAN, 11 of 136 crystals with a measured structure had an imaginary mode, and in 7 crystals whose lowest mode was at 20i to 73i cm⁻¹, VASP's lay within 9 cm⁻¹ of it."}, "notes": ["The force constants are from frozen waves at 8 distinct wavevectors, on a superlattice that is at least 9 Å across.", "Its magnetic state has less symmetry than its space group, as has any distortion that comes with it, which can split modes, and where it makes two kinds of one named point, the softer is listed.", "The LO–TO splitting is from Born charges and ε∞ found by perturbation theory in our DFT code with PBEsol+U, on the crystal as relaxed in PBEsol+U, with a U of 3.9 eV on Mn, so the longitudinal modes and the highest frequency are less sure than the rest.", "The zone's boundary is listed only where a wave doubles the cell.", "The dispersion's lines are in the reciprocal axes of the conventional cell, and run from Γ up to the wave that doubles the primitive cell. A point with * is interpolated, which is least sure for the lowest branches, and can make a real mode imaginary. At ζ = 0 the longitudinal modes have their shift for that direction. On a superlattice under 10 Å across, a low mode with * can be off by half or more, as one was in our test of HfVGe. The moments make some equivalent directions unlike. Each line is only one of those, and its indices don't say which.", "A negative frequency is an imaginary one.", "The values leave out spin–orbit coupling.", "The remaining notes are on the crystal's structure and ground state.", "In our tests on oxides, the gap in r²SCAN with a U missed measured ones by 0.5 eV on average, and was about as often too wide as too narrow.", "r²SCAN+U can choose the wrong magnetic order, or give one to a crystal that really has none."], "caution": "Some of these results are doubtful; see the notes after them.", "structure": {"cell": {"a": 4.7, "c": 8.914}, "sites": [["Mn", "2a", 0, 0, 0], ["Ti", "2a", 0, 0, 0.3334], ["Ta", "2a", 0, 0, 0.6651], ["O", "4c", 0.1872, 0.1872, 0.4961], ["O", "4c", 0.1947, 0.1947, 0.1652], ["O", "4c", 0.1962, 0.1962, 0.8322]], "relaxed_in": "r²SCAN+U (U = 1.7 eV on Mn and 1.4 eV on Ti)", "starting_structure": "a calculated one from the Alexandria database"}, "values": {"has_imaginary_modes": true, "most_imaginary_frequency_cm-1": -103, "most_imaginary_at": "Z", "highest_frequency_cm-1": 816, "optical_frequencies_at_gamma_cm-1": [-71, -70, 36, 36, 129, 139, 160, 160, 175, 199, 199, 246, 252, 252, 265, 277, 277, 285, 309, 309, 323, 323, 329, 329, 339, 346, 360, 369, 390, 413, 413, 413, 446, 450, 450, 506, 506, 507, 533, 546, 547, 547, 606, 606, 607, 618, 704, 707, 717, 790, 816], "frequencies_at_zone_boundary_cm-1": {"Z": [-103, -103, 46, 46, 85, 85, 142, 142, 143, 143, 153, 153, 210, 210, 236, 236, 247, 247, 284, 284, 289, 289, 304, 304, 314, 314, 338, 338, 395, 395, 399, 399, 436, 436, 454, 454, 476, 476, 485, 485, 540, 540, 549, 549, 608, 608, 611, 611, 701, 701, 729, 729, 804, 804], "A": [-102, -102, 50, 50, 87, 87, 148, 148, 155, 160, 217, 217, 235, 235, 241, 241, 247, 247, 252, 255, 269, 269, 291, 292, 314, 315, 331, 331, 388, 388, 390, 406, 423, 449, 450, 450, 454, 472, 473, 473, 493, 495, 495, 526, 563, 563, 616, 616, 689, 698, 730, 750, 789, 796], "M": [-98, -98, 40, 40, 78, 78, 105, 105, 165, 165, 194, 194, 227, 227, 240, 240, 267, 267, 290, 290, 294, 294, 295, 295, 313, 313, 344, 344, 358, 358, 378, 378, 400, 400, 433, 433, 470, 470, 482, 482, 512, 512, 516, 516, 568, 568, 613, 613, 694, 694, 740, 740, 793, 793], "X": [69, 69, 89, 89, 114, 114, 164, 164, 177, 177, 190, 190, 228, 228, 240, 240, 246, 247, 266, 267, 290, 290, 312, 312, 321, 321, 338, 338, 384, 384, 390, 390, 398, 398, 432, 432, 460, 460, 495, 495, 542, 542, 546, 547, 572, 572, 662, 664, 670, 670, 727, 727, 797, 797], "R": [83, 83, 108, 108, 124, 124, 167, 167, 175, 175, 183, 183, 217, 217, 232, 232, 244, 244, 263, 263, 281, 281, 301, 301, 312, 312, 347, 347, 364, 364, 396, 396, 429, 429, 447, 447, 468, 468, 488, 488, 536, 536, 551, 551, 567, 567, 655, 655, 674, 674, 731, 731, 794, 794]}, "dispersion_cm-1": {"(ζ, 0, 0)": {"ζ = 0": [-70, -70, 0, 0, 0, 36, 36, 129, 139, 160, 162, 175, 199, 219, 246, 252, 265, 272, 277, 285, 306, 309, 320, 323, 328, 329, 339, 346, 360, 369, 382, 390, 413, 413, 418, 446, 450, 457, 506, 507, 513, 533, 546, 547, 605, 606, 607, 618, 704, 707, 717, 727, 790, 816], "ζ = 1/24*": [-70, -65, 16, 18, 23, 37, 37, 129, 140, 160, 162, 175, 199, 218, 244, 252, 262, 276, 276, 286, 306, 309, 320, 323, 326, 328, 339, 347, 360, 369, 382, 391, 412, 414, 418, 445, 450, 457, 506, 506, 514, 533, 545, 548, 603, 605, 611, 619, 703, 708, 717, 728, 790, 816], "ζ = 1/4*": [-37, 54, 54, 77, 93, 98, 114, 140, 164, 170, 173, 188, 200, 214, 235, 237, 258, 275, 282, 290, 291, 299, 307, 316, 319, 325, 330, 355, 364, 372, 385, 398, 401, 419, 424, 435, 455, 459, 497, 502, 522, 538, 539, 551, 586, 595, 630, 638, 690, 701, 712, 737, 789, 809], "ζ = 1/2": [69, 69, 89, 89, 114, 114, 164, 164, 177, 177, 190, 190, 228, 228, 240, 240, 246, 247, 266, 267, 290, 290, 312, 312, 321, 321, 338, 338, 384, 384, 390, 390, 398, 398, 432, 432, 460, 460, 495, 495, 542, 542, 546, 547, 572, 572, 662, 664, 670, 670, 727, 727, 797, 797]}, "(ζ, ζ, 0)": {"ζ = 0": [-70, -70, 0, 0, 0, 36, 36, 129, 139, 160, 162, 175, 199, 219, 246, 252, 265, 272, 277, 285, 306, 309, 320, 323, 328, 329, 339, 346, 360, 369, 382, 390, 413, 413, 418, 446, 450, 457, 506, 507, 513, 533, 546, 547, 605, 606, 607, 618, 704, 707, 717, 727, 790, 816], "ζ = 1/4*": [-28, 49, 54, 64, 66, 106, 121, 159, 172, 179, 184, 196, 209, 215, 229, 249, 252, 273, 278, 281, 282, 290, 302, 307, 316, 335, 336, 358, 365, 373, 382, 382, 403, 411, 424, 433, 455, 464, 488, 507, 511, 529, 539, 561, 566, 582, 612, 654, 662, 710, 720, 750, 793, 803], "ζ = 1/2": [-98, -98, 40, 40, 78, 78, 105, 105, 165, 165, 194, 194, 227, 227, 240, 240, 267, 267, 290, 290, 294, 294, 295, 295, 313, 313, 344, 344, 358, 358, 378, 378, 400, 400, 433, 433, 470, 470, 482, 482, 512, 512, 516, 516, 568, 568, 613, 613, 694, 694, 740, 740, 793, 793]}, "(0, 0, ζ)": {"ζ = 0": [-71, -70, 0, 0, 0, 36, 36, 129, 139, 160, 160, 175, 199, 199, 246, 252, 252, 277, 277, 285, 307, 309, 309, 323, 323, 329, 329, 339, 360, 369, 390, 413, 413, 413, 446, 450, 450, 506, 506, 507, 528, 546, 547, 547, 606, 606, 607, 617, 697, 707, 715, 717, 790, 816], "ζ = 1/4*": [-92, -92, 40, 40, 61, 61, 80, 143, 145, 159, 159, 166, 195, 195, 250, 250, 260, 260, 279, 279, 283, 308, 308, 315, 315, 320, 336, 336, 375, 383, 397, 409, 424, 424, 451, 451, 456, 496, 497, 497, 534, 544, 548, 548, 607, 607, 608, 615, 699, 704, 721, 725, 794, 813], "ζ = 1/2": [-103, -103, 46, 46, 85, 85, 142, 142, 143, 143, 153, 153, 210, 210, 236, 236, 247, 247, 284, 284, 289, 289, 304, 304, 314, 314, 338, 338, 395, 395, 399, 399, 436, 436, 454, 454, 476, 476, 485, 485, 540, 540, 549, 549, 608, 608, 611, 611, 701, 701, 729, 729, 804, 804]}}, "density_of_states": {"bin_width_cm-1": 50, "percent_of_modes": [1, 6, 5, 8, 9, 11, 10, 7, 8, 8, 7, 4, 3, 3, 5, 3, 1], "percent_imaginary": 1.3}, "mean_frequency_cm-1": null, "zero_point_energy_meV_per_atom": null, "vibrational_entropy_J_per_K_mol_atoms": null, "isochoric_heat_capacity_J_per_K_mol_atoms": null}, "ground_state": {"method": "r²SCAN+U", "program": "our DFT code", "energy_above_hull_meV_per_atom": 15, "magnetic_order": "antiferromagnetic"}, "notes_on_the_results": {"notes": ["There are imaginary modes at 4 of the 8 wavevectors that were calculated. The lowest calculated mode is 103i cm⁻¹ at Z. It has 73% of its kinetic energy on O and 16% on Ti. O moves furthest. So the crystal would distort at 0 K, unless zero-point motion prevents it. Heat can make such a structure stable, which harmonic phonons can't show.", "The optical frequencies at Γ are without the shift of the longitudinal modes, which takes none above the highest.", "The sums over the modes don't count as values, since they need every mode to be real. With every imaginary mode, which is 1.3% of all, taken as a real one of the same size, the sums over the zone give a mean frequency of 371 cm⁻¹, a zero-point energy of 69.1 meV per atom, and at 298 K an entropy of 18.7 and a heat capacity of 18.7 J/(K·mol of atoms). The lowest gap in the spectrum runs from 750 to 789 cm⁻¹.", "The forces are those of its calculated antiferromagnetic order at 0 K."]}, "run_times": {"this_property": ["Our DFT code, r²SCAN+U single point, 245 runs (spin-polarised): from 30 s (36 atoms, 64 k-points) to 2.6 min (72 atoms, 32 k-points) on 16 vCPUs (AMD EPYC), summing to 4.8 h.", "Our DFT code, PBEsol+U single point, 2 runs (36 atoms, 24 k-points, spin-polarised): 22 to 29 s each on 4 vCPUs (AMD EPYC).", "Our DFT code, PBEsol+U single point (36 atoms, 108 k-points, spin-polarised): 53 s on 16 vCPUs (AMD EPYC).", "Our DFT code, PBEsol+U search for the lowest filling of the orbitals (36 atoms, 12 k-points, spin-polarised, light settings): 23 s on 4 vCPUs (AMD EPYC).", "Our DFT code, PBEsol+U relaxation (36 atoms, 24 k-points, spin-polarised, 8 steps): 25 s on 16 vCPUs (AMD EPYC).", "Our DFT code, PBEsol+U single point with band energies, 2 runs (36 atoms, 108 k-points, spin-polarised): 80 s (bands at 30 k-points) and 90 s (bands at 68 k-points) on 16 vCPUs (AMD EPYC).", "Our DFT code, PBEsol+U DFPT permittivity and Born charges with their ground state (36 atoms, 60 k-points, further k-points of its own for the field's response, spin-polarised): 3.1 min on 16 vCPUs (AMD EPYC).", "phonopy, phonon spectrum and thermal properties from given force constants (18 atoms): 8 s on 4 vCPUs (AMD EPYC).", "phonopy, phonon density of states from given force constants (18 atoms): 3 s on 4 vCPUs (AMD EPYC).", "phonopy, phonon dispersion from given force constants (18 atoms): 2 s on 4 vCPUs (AMD EPYC).", "Together these used 80 vCPU-hours."]}}